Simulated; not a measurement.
{"formula": "FrK2Au3Sb2", "space_group": "R-3m", "property": "Mössbauer parameters", "of": {"nucleus": "197Au"}, "method": {"name": "r²SCAN+rVV10", "program": "dft", "known_error": "Those of linear gold(I) were 11 to 38% too small, and those of square-planar gold(III) up to 1.9 mm/s off, most of all where the measured one is near zero."}, "notes": ["Spin–orbit coupling is left out, which can move the gradients at and beside Au and Sb. In our tests it moved some heavy elements' by next to nothing, and Bi's in Bi₂Se₃ by over half.", "The line was fitted to shifts from −1.47 to +2.45 mm/s, so one outside that range may be further off.", "The remaining notes are on the crystal's structure and ground state.", "Nearly all the compounds of Fr from which the hull is built are copies of like elements' compounds, so a missing competing phase is likelier than usual.", "Without spin–orbit coupling, a narrow gap in r²SCAN+rVV10 of a compound of Sb, Te, Hg or Tl can be too wide as well as too narrow.", "With spin–orbit coupling a gap in r²SCAN+rVV10 is usually too narrow, so it needn't be nearer the real one than the gap without."], "values": {"sites": {"Au": {"isomer_shift_mm_per_s": null, "quadrupole_splitting_mm_per_s": -4.45, "Vzz_1e21_V_per_m2": -41.9, "asymmetry": 0.11, "Vzz_axis": "towards a neighbouring Sb"}}}, "structure": {"cell": {"a": 6.34, "c": 21.789}, "sites": [["Fr", "3a", 0, 0, 0], ["K", "6c", 0, 0, 0.4205], ["Au", "9d", 0.5, 0, 0.5], ["Sb", "6c", 0, 0, 0.2557]], "relaxed_in": "r²SCAN+rVV10", "starting_structure": "a guess, made by putting other elements into another crystal's structure, with its cell estimated from like compounds, by learned potentials and a fit to DFT's volumes"}, "ground_state": {"method": "r²SCAN+rVV10", "program": "dft", "energy_above_hull_meV_per_atom": 0, "magnetic_order": "none"}, "notes_on_the_results": {"notes": ["The parameters are for atoms at rest. Velocities are for the γ ray of 77.3 keV. The splitting has the sign of eQVzz, for the ground level's tabulated quadrupole moment Q of +547 mb (Stone, IAEA, INDC(NDS)-0833, 2021).", "At Au the isomer shift comes out as +2.68 mm/s.", "By Löwdin's projections in the DFT code, Au's d orbitals hold 9.79 electrons, and dxy + dx²−y² − (dxz + dyz)/2 − dz² is +0.13, with z along the axis of Vzz. These counts move charge from anions to cations, so they compare only between sites with like neighbours, and to about 0.03 electron. A positive imbalance makes Vzz more positive, but uneven p orbitals, which aren't counted, often outweigh it.", "The isomer shift is against a source in Pt, from the density at the nucleus by a straight line that is fitted to the measured shifts of 12 sites. It misses those by nearly a fifth of their range, so the shift isn't given as a value."]}, "run_times": {"this_property": ["r²SCAN+rVV10 single point with electric field gradients (8 atoms, 196 k-points): 33 s on 4 vCPUs (Intel Xeon).", "r²SCAN+rVV10 single point (8 atoms, 196 k-points): 56 s on 4 vCPUs (Intel Xeon).", "Together these used 5.9 vCPU-minutes."]}}